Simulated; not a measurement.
{"step": "Nb(CH3)3Cl2* → Nb(CH2)(CH3)2Cl2* + H*", "covered_by": "CH3*, 10 in the cell, or 6.5 a nm²", "face": "NbSi₂(10-12)", "about": "Part of a network of reactions for the thermal atomic layer deposition of NbSi2 on itself. The slab was cut from the crystal at rev-vdW-DF2's lattice (a = 4.810, c = 6.607 Å), and is 7.6 Å thick, with its lowest 52% of atoms held and Si outermost. In rev-vdW-DF2 it had the lowest surface energy, by only 1 to 3%, of 24 endings of 6 low-index faces that aren't polar, each in its smallest cell, at chemical potentials midway between those of the film's equilibria with its two neighbouring solids. In rev-vdW-DF2's tests of this slab with Cl, CO and an adatom, a finer k-mesh than the energies' moved an energy of adsorption by up to 0.006 eV (0.5%), a wider cell (where the site was the same) by 0.01 eV (1.0%), and more held layers by 0.03 eV (2.5%), where the percentages are of those energies' mean size.", "method": "Plane-wave PAW DFT in our DFT code. rev-vdW-DF2 made the structures and vibrations, from starts that learned potentials proposed, and r²SCAN+rVV10, optB88-vdW and RPBE are single points on those structures. optB88-vdW is close kin to rev-vdW-DF2, so their agreement shows little. RPBE has no dispersion, so it binds large fragments too weakly, to the slab and to each other. A star marks what is adsorbed. Energies are electronic, with no zero-point energy unless they say so. PET-MAD ran with D3 dispersion. The slab is Nb27Si60, with its lowest 45 atoms held, in a cell of 1.53 nm² by 25 Å, with a dipole correction. Its k-mesh is 2×2 shifted for structures and 3×3 shifted for energies, which are extrapolated from a Gaussian smearing of 0.2 eV. Each energy had a search for lower electronic states. rev-vdW-DF2's also tested for a magnet, and the other methods have spin only where it found one. In a bond or a structure the slab's atoms are marked (s) and the layer's (l), and z is from the slab's highest atom under the layer alone. Atoms count as bonded within 1.22 times the sum of their covalent radii plus 0.1 Å, and hollows of different stacking aren't told apart. Wavenumbers are with the slab held still, so by the reduced mass the stretch of a bond to one of its atoms is too low, by up to about half where that atom is much the lighter. The layer is held still too, so the stretch of a heavy atom's bond to one of its light atoms can be several times too low. The layer's copies are spectators, and whatever the equation names is added to them. Every structure has that same count, which stay whole on the slab but are arranged anew, and its energy is taken against the layer alone, as its own search arranged it, which needn't be the lowest way. What is added can squeeze the spectators into the rest of a small cell, which can cost more than on a wide face at this coverage. Only a metal atom that is added, bare or in a complex, may bond to spectators, and not if one of its ligands is their like. Any other bond to one counts as another species, and so as another step. Whether such a layer would form, or last at a process's temperature, isn't tested here. Each reactant and product is at its lowest found, in a cell of its own with the whole layer. But Nb(CH3)3Cl2* was sought by landing the free molecule, so a lower form may lie behind a barrier. A path may pass through such a form, and the values still count from the given one.", "the_layer_alone_in_rev-vdW-DF2": {"copies_by_their_bonds": {"C to 1 Nb and 1 Si; H to 1 Nb": 6, "C to 1 Si": 4}, "it_rebuilds_the_face": "It moves atoms of the slab by up to about 1.2 Å."}, "search": "The learned potential PET-MAD began 18 scans and 40 guesses with the bonds half made, tried tops in 80 further arrangements of the spectators, and refined the lowest. Another search began from a low pose of Nb(CH3)3Cl2* that DFT had relaxed. DFT tried only the lowest few paths, and a lower one may exist. Moves between sites, of the spectators too, are taken to be faster than the step.", "known_errors": ["Against 15 barriers of small molecules on Ru, Rh, Ir and NiAl, derived from measurements (three are those of functionals that match molecular beams, one of them RPBE), the mean absolute error was 0.41 eV (46% of the mean size) in rev-vdW-DF2, 0.50 (55%) in r²SCAN+rVV10, 0.35 (39%) in optB88-vdW and 0.16 (18%) in RPBE. On average rev-vdW-DF2 put the 7 from the gas 0.56 eV (77%) too low, the 5 splittings on the surface 0.29 eV (31%) too low and the 3 recombinations 0.28 eV (22%) too high. In rev-vdW-DF2, 29 differences between them of over 0.2 eV (0.87 on average) were 58% off, and 86% had the right sign. So rev-vdW-DF2 missed our pass mark (0.2 eV and 25%, with differences under 50% off and 85% right in sign). RPBE met it. Trends between faces are barely tested. No measured case had a halogen, a precursor or a large ligand, or was on Mo or a silicide.", "In all 26 whole reactions that were checked against tabulated enthalpies (of metal halides, carbonyls and RuO₄), all four methods put the way from the gaseous precursor to the film too far uphill, by a mean 1.6 to 1.9 eV a molecule (47% to 57% of the mean size). Their spread doesn't show this error, and how it's shared among the steps is unknown.", "That check is of clean faces. Among spectators only two values were checked, water's binding among O on Ru and CO's barrier to burning among O on Rh (with 0.44 of a layer, against the measured 0.5), and the mean absolute error was 0.18 eV (20% of the mean size) in rev-vdW-DF2, 0.33 (37%) in r²SCAN+rVV10, 0.18 (21%) in optB88-vdW and 0.27 (30%) in RPBE. These are too few for a pass.", "A lower arrangement may exist. A fragment that is no step's reactant has seldom had such a start.", "Of 161 random states and tops on covered faces, a search twice as long from another seed found one lower by over 0.1 eV for 29 (18%), by 1.12 eV at most, and only a higher one for 25. It found one for 1 of the 2 that had none.", "In 14 random cases with no spin in the narrower cells, VASP's r²SCAN+rVV10 gave the saddles' heights over their two ends within 0.008 eV of this program's on average (1.0% of their mean size), and 0.04 eV at worst."], "outcome": "The top is a saddle that was converged on DFT's forces, with a negative curvature along its mode. DFT relaxations from its two sides gave the structures before and after it. Those could stop at 0.05 eV/Å, so either may be a shelf and no true minimum.", "top_above_the_reactants_eV": {"covered": {"rev-vdW-DF2": 1.0, "r²SCAN+rVV10": 1.2, "optB88-vdW": 1.19, "RPBE": 3.24, "range": "2.24 eV, 135% of their mean size (0.20 eV without RPBE)"}, "clean": {"rev-vdW-DF2": 0.49, "r²SCAN+rVV10": 0.53, "optB88-vdW": 0.5, "RPBE": 0.51}}, "top_above_the_free_molecule_eV": {"covered": {"rev-vdW-DF2": 0.45, "r²SCAN+rVV10": 0.62, "optB88-vdW": 0.47, "RPBE": 3.5, "range": "3.05 eV, 242% of their mean size (0.17 eV without RPBE)", "signs": "agree"}, "clean": {"rev-vdW-DF2": -1.23, "r²SCAN+rVV10": -1.15, "optB88-vdW": -1.07, "RPBE": 0.92}}, "rise_of_the_top_from_the_clean_face_eV": {"rev-vdW-DF2": 1.68, "r²SCAN+rVV10": 1.77, "optB88-vdW": 1.53, "RPBE": 2.58, "range": "1.05 eV, 56% of their mean size (0.24 eV without RPBE)", "signs": "agree"}, "rates": {"about": "By transition-state theory, at kT/h over the highest in free energy of the top and the two sides, with no tunnelling, diffusion or count of equivalent paths. Where two fragments meet, a constant is per site, and is to be multiplied by both coverages. The adsorbate's atoms vibrate harmonically on a rigid slab, with imaginary modes and those under 50 cm⁻¹ raised to that, which understates the entropy of what is loosely bound. They leave out the layer's own vibrations and the entropy of its arrangements. The products apart have no energy here, so no rise to them is counted.", "°C": [200, 300, 400], "forward": {"rev-vdW-DF2_zero_point_change_to_the_top_eV": -0.01, "rev-vdW-DF2_prefactor_over_the_top_at_300_°C_per_s": "1.8e+08", "log10_rate_constant_per_s": {"rev-vdW-DF2": [-2.1, -0.4, 0.8], "r²SCAN+rVV10": [-4.3, -2.2, -0.7], "optB88-vdW": [-4.2, -2.1, -0.7], "RPBE": [-25.9, -20.1, -16.0], "range": [23.8, 19.7, 16.8], "range_without_RPBE": [2.2, 1.8, 1.5]}}, "from_the_gas": {"about": "Of an ideal gas that is trapped at every collision, and then either leaves or takes this step, on 15 sites a nm². It assumes a free way to where the path begins, which may be a ready hole in the layer, so the real chance may be orders of magnitude lower.", "collisions_per_site_and_s_at_10_Pa": [5600.0, 5100.0, 4700.0], "log10_chance_per_collision_if_the_way_in_is_free": {"rev-vdW-DF2": [-14.1, -13.2, -12.6], "r²SCAN+rVV10": [-15.9, -14.7, -13.8], "optB88-vdW": [-14.2, -13.3, -12.7], "RPBE": [-46.6, -40.0, -35.4], "range": [32.5, 26.8, 22.8], "range_without_RPBE": [1.8, 1.5, 1.2]}}}, "in_rev-vdW-DF2": {"apart": {"Nb(CH3)3Cl2*": "it lies clear of the slab"}, "along_the_path": {"before": {"eV_against_the_top_on_the_structures_mesh": -0.65, "parting_C10–H13_Å": 1.15, "bonded": "Nb to 3 Nb and 3 Si; C to 1 Si; C to 1 Nb; H to 1 Nb; Cl to 1 Nb (×2)"}, "top": {"eV_against_the_top_on_the_structures_mesh": 0.0, "parting_C10–H13_Å": 1.91, "bonded": "Nb to 3 Nb and 3 Si; C to 1 Si; C to 1 Nb; H to 1 Nb and 1 Si; Cl to 1 Nb (×2)"}, "after": {"eV_against_the_top_on_the_structures_mesh": -0.01, "parting_C10–H13_Å": 2.14, "bonded": "Nb to 3 Nb and 3 Si; C to 1 Si; C to 1 Nb; H to 1 Nb and 1 Si; Cl to 1 Nb (×2)"}}, "at_the_top": {"bonds_to_the_slab_Å": {"Nb1–Si(s)": [2.56, 2.56, 3.24], "Nb1–Nb(s)": [3.23, 3.33, 3.4], "C6–Si(s)": [1.97], "C10–Nb(s)": [2.37], "H13–Si(s)": [1.72], "H13–Nb(s)": [1.84], "Cl14–Nb(s)": [2.58], "Cl15–Nb(s)": [2.56]}, "own_bonds_Å": {"Nb1–C2": 2.27, "Nb1–C6": 2.55, "Nb1–H9": 2.2, "Nb1–C10": 2.14, "Nb1–Cl14": 2.66, "Nb1–Cl15": 2.49}, "bader_charge_e": -1.8, "bader_charges_e": {"Nb1": 1.54, "C2": -0.37, "C6": -0.68, "C10": -0.63, "Cl14": -0.63, "Cl15": -0.6}, "work_function_eV": {"the_layer_alone": 3.54, "with_it": 3.95}, "wavenumbers_cm-1": "86 124 127 134 152 181 186 187 215 228 249 254 283 299 312 339 380 417 448 460 478 595 603 678 681 707 761 781 926 1152 1253 1336 1350 1393 1398 1403 1678 2820 2912 2969 2983 2987 3007 3030 3077", "to_the_nearest_spectators_Å": ["H7–H(l) 1.96", "H7–H(l) 1.99", "H11–H(l) 2.04"], "structure_Å": "Nb1 0.00 0.00 0.93; C2 -0.11 -0.18 3.19; H3 -1.11 -0.09 3.64; H4 0.27 -1.19 3.42; H5 0.56 0.54 3.68; C6 -2.07 1.46 1.21; H7 -2.01 2.54 1.41; H8 -3.11 1.11 1.22; H9 -1.59 0.99 2.09; C10 0.74 2.01 0.99; H11 1.65 2.08 1.60; H12 0.00 2.71 1.40; H13 1.24 3.50 -0.09; Cl14 -2.23 -1.44 1.18; Cl15 2.36 -0.51 1.57; Si(s) 0.29 -0.24 -2.29; Nb(s) -2.07 -1.38 -1.39; Nb(s) 1.05 2.17 -1.36; Nb(s) 2.51 -0.71 -0.98; Si(s) -1.51 1.29 -0.67; Si(s) 0.33 -2.19 -0.35; Si(s) 2.04 4.97 -0.48; H(l) -3.31 3.78 2.19; H(l) -1.45 3.92 0.10; H(l) 3.37 3.18 1.54"}}, "notes": ["Nb(CH3)3Cl2* is bound differently on the clean face (Nb to 3 Nb and 3 Si; C to 1 Si; C to 1 Nb; H to 1 Nb; Cl to 1 Nb (×2)), so the two faces' values are of unlike states.", "In RPBE the reactant lies above the free molecule at this structure, so barriers and rates from that state mean little there."], "doubts": ["Some of these results are doubtful; see the notes after them."], "notes_on_the_results": {"doubts": ["Nb(CH3)3Cl2*, with the layer, moves an atom of the slab by about 1.21 Å, so it doesn't simply lie on the face as that was cut.", "On a rigid slab the saddle has no imaginary mode, so its lowest one is left out of the rates.", "The top, with the layer, moves an atom of the slab by about 1.52 Å, so it doesn't simply lie on the face as that was cut."]}, "run_times": ["a search for a fragment's layers with the learned potential PET-MAD (167 atoms): 6,294 s on 16 vCPUs (AMD EPYC).", "anneals by molecular dynamics, and relaxations with a learned potential, and not DFT (127 atoms): 139 s on one shared H100.", "relaxations with a learned potential, and not DFT (127 atoms): 2 s on one shared H100.", "rev-vdW-DF2 relaxation of a slab in our DFT code, 5 runs (127 atoms): 158 to 1,018 s each on 16 vCPUs (AMD EPYC, Intel Xeon).", "rev-vdW-DF2 single point on a slab in our DFT code, with a search for lower electronic states, 3 runs (127 to 142 atoms): 28 to 399 s each on 16 vCPUs (AMD EPYC, Intel Xeon).", "a search for a fragment's poses with the learned potential PET-MAD (102 atoms): 1,352 s on 16 vCPUs (AMD EPYC).", "a search for a step's saddles with the learned potential PET-MAD, 3 runs (102 to 142 atoms): 705 to 2,192 s each on 16 vCPUs (AMD EPYC, Intel Xeon).", "a search for a fragment's poses among spectators with the learned potential PET-MAD (142 atoms): 1,912 s on 16 vCPUs (AMD EPYC).", "rev-vdW-DF2 search for a saddle and its ends in our DFT code, with the learned potential PET-MAD choosing the steps, 2 runs (142 atoms): 827 to 3,554 s each on 16 vCPUs (Intel Xeon).", "r²SCAN+rVV10 single point on a slab in our DFT code, with a search for lower electronic states, 2 runs (127 to 142 atoms): 181 to 361 s each on 16 vCPUs (AMD EPYC, Intel Xeon).", "optB88-vdW single point on a slab in our DFT code, with a search for lower electronic states, 2 runs (127 to 142 atoms): 93 to 107 s each on 16 vCPUs (AMD EPYC, Intel Xeon).", "RPBE single point on a slab in our DFT code, with a search for lower electronic states, 2 runs (127 to 142 atoms): 71 to 85 s each on 16 vCPUs (AMD EPYC, Intel Xeon).", "rev-vdW-DF2 force constants of an adsorbate by finite differences in our DFT code, 3 runs (142 atoms): 436 to 805 s each on 16 vCPUs (AMD EPYC, Intel Xeon)."]}